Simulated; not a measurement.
{"formula": "CaSiO3", "space_group": "P-1", "property": "Seebeck coefficient against doping and temperature", "of": {"carriers": "electrons"}, "method": {"name": "Boltzmann equation at a constant relaxation time, on r²SCAN's bands with spin–orbit coupling", "program": "The DFT code and BoltzTraP2 26.3.1", "known_error": "In our only tests with gaps over 1 eV in r²SCAN, on three oxides and TiCoSb, whose gaps reach 2.2 eV, it fell short of all 14 measured coefficients, typically by a third. Our checks add no k-points between the lines that a note describes, so a value can occasionally be off by several times what they show, above all where many bands cross near an edge, as in a supercell."}, "notes": ["Each mass is that of one parabolic band with as many electrons and the same conductivity or Seebeck coefficient.", "The values without an axis are for grains of all orientations side by side. In so low a symmetry the axes are the conductivity's principal ones, which are found anew at each doping and temperature.", "While one sign of carrier conducts, the coefficient depends on how the relaxation time changes with energy, and not on its length. The second set of values has scattering in proportion to the density of states, which in doped crystals missed measurements by more, nearly always falling short, and sometimes had the wrong sign.", "The highest power factor is sought among the dopings of 10¹⁷ to 10²¹ per cm³ that give the coefficient the carriers' own sign, and leave the Fermi level within 0.5 eV of the gap.", "Doping only moves the Fermi level in the static crystal's bands, which is crude at 10²¹ per cm³. Phonon drag and polarons are left out, and whether the crystal can be so doped or so heated isn't calculated.", "The remaining notes are on the crystal's structure and ground state.", "A real form can lie above another if it is made at high pressure or temperature. DFT can also misrank two forms, as r²SCAN puts rutile above anatase, and hcp Co above bcc.", "The gap in r²SCAN is typically 20 to 30% too narrow, by our tests."], "caution": "Some of these results are doubtful; see the notes after them.", "values": {"net_doping_per_cm3": [1e+18, 1e+19, 1e+20, 1e+21], "seebeck_coefficient_microvolt_per_K": {"300 K": [-405, -214, -69, null], "600 K": [-496, -300, -126, null], "900 K": [-549, -352, -168, null]}, "seebeck_coefficient_with_scattering_by_density_of_states_microvolt_per_K": {"300 K": [-360, -173, -44, null], "600 K": [-447, -253, -87, null], "900 K": [-498, -301, -121, null]}, "seebeck_coefficient_by_axis_microvolt_per_K": {"best conducting": {"300 K": [-406, -215, -70, null], "600 K": [-497, -301, -127, null], "900 K": [-552, -355, -171, null]}, "second": {"300 K": [-405, -214, -69, null], "600 K": [-496, -300, -126, null], "900 K": [-549, -352, -168, null]}, "third": {"300 K": [-404, -214, -68, null], "600 K": [-494, -298, -123, null], "900 K": [-545, -348, -162, null]}}, "conductivity_over_relaxation_time_1e18_per_ohm_m_s": {"300 K": [0.055, 0.55, 5.2, null], "600 K": [0.053, 0.53, 5.1, null], "900 K": [0.051, 0.51, 4.9, null]}, "conductivity_over_relaxation_time_by_axis_1e18_per_ohm_m_s": {"best conducting": {"300 K": [0.059, 0.58, 5.6, null], "600 K": [0.057, 0.57, 5.5, null], "900 K": [0.055, 0.55, 5.4, null]}, "second": {"300 K": [0.054, 0.54, 5.1, null], "600 K": [0.053, 0.52, 5.0, null], "900 K": [0.051, 0.5, 4.9, null]}, "third": {"300 K": [0.051, 0.51, 4.8, null], "600 K": [0.049, 0.49, 4.6, null], "900 K": [0.047, 0.46, 4.4, null]}}, "fermi_level_above_the_conduction_band_bottom_eV": {"300 K": [-0.06, 0.01, 0.15, null], "600 K": [-0.17, -0.04, 0.13, null], "900 K": [-0.3, -0.12, 0.1, null]}, "conductivity_mass_in_electron_masses": {"300 K": [0.51, 0.52, 0.54, null], "600 K": [0.53, 0.54, 0.56, null], "900 K": [0.55, 0.56, 0.58, null]}, "seebeck_mass_in_electron_masses": {"300 K": [0.5, 0.5, 0.51, null], "600 K": [0.51, 0.51, 0.52, null], "900 K": [0.51, 0.51, 0.52, null]}, "highest_power_factor_over_relaxation_time_1e10_W_per_m_K2_s": {"300 K": 2.9, "600 K": 8.0, "900 K": 14}, "doping_at_that_power_factor_per_cm3": {"300 K": 3e+19, "600 K": 9e+19, "900 K": 1e+20}, "seebeck_coefficient_at_that_power_factor_microvolt_per_K": {"300 K": -134, "600 K": -136, "900 K": -143}, "gap_of_these_bands_eV": 5.55}, "structure": {"cell": {"a": 6.654, "b": 6.696, "c": 9.274, "alpha": 69.76, "beta": 83.46, "gamma": 75.98}, "sites": [["Ca", "2i", 0.074, 0.4217, 0.3353], ["Ca", "2i", 0.2378, 0.2553, 0.0006], ["Ca", "2i", 0.4098, 0.768, 0.3525], ["Si", "2i", 0.0432, 0.0218, 0.6986], ["Si", "2i", 0.2704, 0.7737, 0.9844], ["Si", "2i", 0.3929, 0.6609, 0.7063], ["O", "2i", 0.0428, 0.7306, 0.4037], ["O", "2i", 0.1282, 0.6002, 0.0602], ["O", "2i", 0.1367, 0.0044, 0.8627], ["O", "2i", 0.1394, 0.1107, 0.2641], ["O", "2i", 0.2454, 0.9011, 0.6133], ["O", "2i", 0.2677, 0.471, 0.7432], ["O", "2i", 0.3858, 0.8434, 0.0947], ["O", "2i", 0.4124, 0.3836, 0.4058], ["O", "2i", 0.4537, 0.6899, 0.8648]], "relaxed_in": "r²SCAN", "starting_structure": "a measured one from the Crystallography Open Database"}, "ground_state": {"method": "r²SCAN", "program": "dft", "energy_above_hull_meV_per_atom": 14, "magnetic_order": "none"}, "notes_on_the_results": {"notes": ["The bands have a gap of 5.55 eV, against a gap of 5.55 eV without spin–orbit coupling.", "Within 0.3 eV of their bottom, the conduction bands have minima at Γ (one valley).", "The sums count the calculated bands' states within 1.2 eV of the band edges, with BoltzTraP2's limit on the Fermi function's argument (fd._FD_XMAX) set to 60. For the second set, our script finds the mean squared velocity at each energy in bins of 0.005 meV, on up to eight randomly shifted k-meshes.", "BoltzTraP2 interpolated the bands from 1,396 k-points that symmetry leaves distinct, and misses further points near the edges by about 1 meV. The crystal's lattice planes lie up to 8.7 Å apart, so each k-point near a band edge was put on a line of 16 across the zone, at right angles to those planes. As a check, the sums were repeated with lines of half as many, and with a Fourier series that is smoother from one line to the next, each time with other random shifts. That changes the given tables of Seebeck coefficients and conductivities by 1% or less, with a coefficient's size taken as at least 86 μV/K and at most 500.", "A null Seebeck coefficient at one doping is where the Fermi level would lie over 0.5 eV beyond the gap, which wasn't calculated.", "The remaining notes are on the crystal's structure and ground state.", "The crystal lies 14 meV per atom above another structure of this formula, a measured one (COD 9005777) in space group P-1 too but with its atoms arranged differently."]}, "run_times": {"this_property": ["r²SCAN+SOC single point with band energies, 10 runs (30 atoms, 32 k-points): from 24 s (bands at 7 k-points) to 6.4 min (bands at 192 k-points) on 16 vCPUs, summing to 29 min.", "BoltzTraP2, band interpolation and Boltzmann transport, 3 runs (30 atoms, 19 bands): from 26 s (700 irreducible k-points) to 36 s (1,396 irreducible k-points) on 4 vCPUs (AMD EPYC), summing to 93 s.", "BoltzTraP2, band interpolation and search for valleys (30 atoms, 19 bands, 246 irreducible k-points): 4 s on 4 vCPUs (AMD EPYC).", "Together these used 7.8 vCPU-hours."]}}